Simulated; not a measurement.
{"formula": "Au3GaSb", "space_group": "P2_1/m", "property": "optical response and colour of a metal", "method": {"name": "r²SCAN", "program": "dft", "known_error": "In our tests on 21 metals, its reflectance near 633 nm missed the measured one by 4 percentage points in the median, but by 19 to 28 in copper, TiN and AuAl₂, and in an earlier test by 38 in VN."}, "notes": ["The spectrum is that of independent particles, without local fields or spin–orbit coupling. The free electrons' damping isn't calculated, but taken as 0.1 eV. The transitions between bands are smeared by 0.1 eV, and their lifetimes, which would smooth peaks and dips, are left out.", "A reflectance is a flat surface's at normal incidence, and the colour is that of its mirror reflection in daylight. They and ε are means over polarisations. The film is free-standing and has that mean ε, and the sunlight is AM1.5G. The sphere is far smaller than the wavelength, and a value for a range is a mean over photon energy.", "r²SCAN puts the filled d bands of Au too high, so any transitions from them begin too low, in a true metal by some tenths of an eV.", "The lowest plasmon is taken as the first energy at which ε₁ rises through zero with an ε₂ under 2, or under 5 if that zero is sharp. The strongest peak of energy loss can lie far higher. Over 8 eV ε₁ often grazes zero, so the plasmon can be many eV wide, and another zero could have counted. Its energy hasn't been tested against measurement."], "caution": "The crystal's structure or ground state is in some doubt; see the notes after the results.", "values": {"unscreened_plasma_energy_of_free_electrons_eV": 5.36, "least_unscreened_plasma_energy_over_polarisations_eV": 3.59, "polarisation_of_plasmon_and_onset": "in the direction in which the crystal conducts best", "lowest_plasmon_eV": 11.49, "interband_onset_eV": null, "reflectance_percent": {"450 nm": 59, "550 nm": 62, "633 nm": 64, "650 nm": 65}, "permittivity_at_633_nm": {"ε1": -7.1, "ε2": 19}, "interband_ε2": {"0.5 eV": 62, "0.75 eV": 46, "1 eV": 35, "1.25 eV": 25, "1.5 eV": 21, "2 eV": 19, "3 eV": 9.5, "5 eV": 5.5}, "plasmonic_quality_−ε1/ε2_at_633_nm": 0.37, "colour_CIELAB": {"L*": 83, "a*": 0, "b*": 3, "C*": 3}, "sunlight_absorbed_by_an_opaque_piece_percent": 32, "daylight_through_a_10_nm_film_percent": 24, "width_of_hyperbolic_range_eV": 0.0, "absorption_of_a_small_sphere_in_water_um2_per_um3": {"400 to 700 nm": 20, "700 to 1350 nm": 4.3}, "mean_interband_ε2_from_800_to_2500_nm": 36}, "structure": {"cell": {"a": 4.068, "b": 4.406, "c": 13.236, "beta": 102.17}, "sites": [["Au", "2e", 0.0781, 0.25, 0.444], ["Au", "2e", 0.3579, 0.25, 0.9466], ["Au", "2e", 0.458, 0.25, 0.2938], ["Ga", "2e", 0.5975, 0.25, 0.597], ["Sb", "2e", 0.8473, 0.25, 0.1572]], "relaxed_in": "r²SCAN", "starting_structure": "a calculated one from the Alexandria database"}, "ground_state": {"method": "r²SCAN", "program": "dft", "energy_above_hull_meV_per_atom": 79, "magnetic_order": "none"}, "notes_on_the_results": {"notes": ["The free electrons' plasma energy is 5.36 eV (6.4 along b, 5.7 nearly perpendicular to the bc plane and 3.6 at 7° from c). The plasmon is given for light polarised in the direction in which the crystal conducts best. That polarisation's ε₁ first rises through zero at 3.62 eV, but with an ε₂ of 6.4 that is too damped to count as a plasmon. The lowest zero that is sharp, or has little loss, is the plasmon at 11.49 eV.", "For light polarised in the direction in which the crystal conducts best, the ε₂ of the transitions between bands is already over 1 at 0.3 eV, the lowest energy that is looked at, so no onset is given. A clear window, in which it stays under 1 just above the plasmon, is looked for only where the plasmon lies under 5 eV.", "At 633 nm, depending on the polarisation, the reflectance runs from 61 to 68%, a contrast of 7 points.", "The absorption of a small sphere of it in water has no strong, clear peak between 0.5 and 5 eV, but rises to 93 μm² per μm³ by 5 eV. The sphere's plasmon needs ε₁ near −3.5 and a small ε₂.", "From 1.19 eV to 1.92 eV, ε₁ is negative for one polarisation and positive for another, and that is the widest of several such stretches. But to count as hyperbolic it has to be larger in size than ε₂ in both, and no such range is 0.05 eV wide. Within that stretch it comes nearest at 1.56 eV, where ε is −19 + 20i at 34° from a and 2.7 + 28i at 22° from c.", "The remaining notes are on the crystal's structure and ground state.", "The crystal's relaxation moved far from the starting structure.", "Started from a learned potential's guess instead, DFT relaxes the crystal into another form, with space group P2_1/m and 21.14 Å³ per atom, which is 7 meV per atom lower, and which the energy above the hull doesn't count."]}, "run_times": {"this_property": ["r²SCAN single point with independent-particle optics (10 atoms, 270 k-points, 135-point k-mesh for the optics, 154 bands, k·p interpolation between the k-points): 64 s on 16 vCPUs (Intel Xeon)."]}}